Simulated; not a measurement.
{"formula": "Fe23B6", "space_group": "Fm-3m", "property": "magnetic ground state among collinear orders", "method": {"name": "r²SCAN", "program": "dft", "known_error": "On metals of V to Ni other than oxides and halides in our tests, it told rightly whether a magnet has a net moment or is an antiferromagnet in 82 of 96, made strong magnets' net moments 14% too large on average, and gave moments to 13 of 22 that have no magnetic order. Its competing phases and elements may have used any of our builds. Put on one zero, their energies agreed within 0.13 meV per atom in nine of ten, but about one magnetic run in fifty ended in another state."}, "notes": ["The moments are spins alone, and a site's is that within a sphere whose radius is about 0.4 of its atom's shortest bond.", "A label such as Fe1 counts that element's sites, in the structure's order.", "Moments that are too large can reverse the polarisation's sign, as they do in iron.", "r²SCAN puts the magnetic metals Cr, Fe and Co too low in energy beside many of their compounds, so one that has been made can seem unstable, most of all where that element is among its competing phases.", "In our tests r²SCAN made most magnetic metals' net moments too large, a few by over half. A weak moment can be several times too large, and even a large one may not be real."], "caution": "Some of these results are doubtful; see the notes after them.", "values": {"magnetic_order": "ferromagnetic", "kind_of_order_is_decided_in_this_method": true, "net_moment_μB_per_formula_unit": 57.4, "magnetisation_T": 2.21, "site_moments_μB": {"Fe1": 3.0, "Fe2": 3.08, "Fe3": 2.4, "Fe4": 2.63, "B": -0.22}, "spin_polarisation_at_fermi_level_percent": -37, "list_of_orders": [{"order": "parallel spins", "energy_meV_per_magnetic_atom": 0}, {"order": "spins opposed in none of the Fe4–Fe4 pairs at 2.36 Å, none of the Fe2–Fe3 pairs at 2.46 Å, all of the Fe1–Fe4 pairs at 2.59 Å and none of the Fe3–Fe4 pairs at 2.64 Å", "energy_meV_per_magnetic_atom": 52}, {"order": "spins opposed in none of the Fe4–Fe4 pairs at 2.36 Å, all of the Fe2–Fe3 pairs at 2.46 Å, none of the Fe1–Fe4 pairs at 2.59 Å and none of the Fe3–Fe4 pairs at 2.64 Å", "energy_meV_per_magnetic_atom": 103}, {"order": "spins opposed in all of the Fe4–Fe4 pairs at 2.36 Å, none of the Fe2–Fe3 pairs at 2.46 Å, half of the Fe1–Fe4 pairs at 2.59 Å and half of the Fe3–Fe4 pairs at 2.64 Å", "energy_meV_per_magnetic_atom": 298}]}, "measured": ["The measured magnetic order is ferromagnetic, by magnetic susceptibility, on grains grown coherently with fcc iron (Quirinale et al., Physical Review Applied, 2017).", "A real order can be non-collinear, or repeat over a longer distance than any of the few arrangements that are calculated.", "Measured: saturation magnetisation 1.7 T (298 K)."], "structure": {"cell": {"a": 10.666}, "sites": [["Fe", "4a", 0, 0, 0], ["Fe", "8c", 0.25, 0.25, 0.25], ["Fe", "32f", 0.383, 0.383, 0.383], ["Fe", "48h", 0, 0.1719, 0.1719], ["B", "24e", 0.2748, 0, 0]], "relaxed_in": "r²SCAN", "starting_structure": "a calculated one from the Materials Project"}, "ground_state": {"method": "r²SCAN", "program": "dft", "energy_above_hull_meV_per_atom": 33}, "notes_on_the_results": {"notes": ["By their coarse meshes of k-points, the list's energies can be several meV off.", "The polarisation is averaged over about 0.1 eV, and is negative since it favours the minority spin.", "This is the lowest state found from 12 collinear starts. The list's distances and energies, per Fe, are from rougher runs with fewer k-points, on the structure relaxed from parallel spins. With the two compared states relaxed and with the full k-points, the best other state lies 51 meV per Fe higher. The list leaves out further states, from +134 up."]}}